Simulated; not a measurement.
{"formula": "BaTiPdAs2", "space_group": "I-4m2", "property": "electric field gradients and quadrupole couplings", "method": {"name": "r²SCAN", "program": "dft", "known_error": "In our tests on 74 crystals, 83 quadrupole couplings of various elements lay typically 10% from the measured ones, and within 25% four times in five, though small ones can be far off."}, "notes": ["The gradients are for atoms at rest. Vzz is the tensor's principal value of largest size. A coupling is the size of eQVzz/h, for the isotope's tabulated quadrupole moment Q (Stone, IAEA, INDC(NDS)-0833, 2021)."], "caution": "The crystal's structure or ground state is in some doubt; see the notes after the results.", "values": {"sites": {"Ba": {"Vzz_1e21_V_per_m2": -5.92, "asymmetry": 0.0, "isotope": "137Ba", "quadrupole_coupling_size_MHz": 33.8, "highest_NQR_line_MHz": 16.9}, "Ti": {"Vzz_1e21_V_per_m2": 3.27, "asymmetry": 0.0, "isotope": "49Ti", "quadrupole_coupling_size_MHz": 19.5, "highest_NQR_line_MHz": 4.19}, "Pd": {"Vzz_1e21_V_per_m2": null}, "As": {"Vzz_1e21_V_per_m2": 8.69, "asymmetry": 0.62, "Vzz_axis": "at right angles to c", "isotope": "75As", "quadrupole_coupling_size_MHz": 65.4, "highest_NQR_line_MHz": 34.7}}}, "structure": {"cell": {"a": 4.142, "c": 13.435}, "sites": [["Ba", "2a", 0, 0, 0], ["Ti", "2c", 0, 0.5, 0.25], ["Pd", "2d", 0, 0.5, 0.75], ["As", "4e", 0, 0, 0.3595]], "relaxed_in": "r²SCAN", "starting_structure": "a calculated one from the Alexandria database"}, "ground_state": {"method": "r²SCAN", "program": "dft", "energy_above_hull_meV_per_atom": 0, "magnetic_order": "none"}, "notes_on_the_results": {"notes": ["In 10²¹ V/m², Vzz comes out as +4.88 (asymmetry 0.00) at Pd. That isn't given as a value, since it's what is left of large parts that cancel, on which our codes have disagreed.", "By Löwdin's projections, As's p orbital along the axis of Vzz holds 1.27 electrons, and the two across it 1.33 each on average. These counts move charge from anions to cations, so they compare only between sites with like neighbours, and to about 0.03 electron. In our tests an imbalance of under 0.2 electron followed the gradient poorly.", "The remaining notes are on the crystal's structure and ground state.", "In r²SCAN, a gap as narrow as this crystal's is often half the real one, or less."]}, "run_times": {"this_property": ["r²SCAN single point with electric field gradients, 2 runs (5 atoms): 43 s (1,728 k-points) and 70 s (3,456 k-points) on 4 vCPUs (AMD EPYC).", "r²SCAN single point (5 atoms, 800 k-points): 23 s on 4 vCPUs (AMD EPYC).", "Together these used 9.1 vCPU-minutes."]}}